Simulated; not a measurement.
{"formula": "CsBr", "space_group": "Pm-3m", "property": "sound speeds, the Debye temperature, and rough estimates of the thermal conductivity", "method": {"name": "Christoffel's equation for sound, starting from the crystal as relaxed in r²SCAN+D3", "program": "dft", "run_in": "r²SCAN+D3", "by_quantity": ["Debye temperature, longitudinal speed of sound, transverse speed of sound: r²SCAN+D3, from the elastic constants"], "in_general": "The elastic constants, from strained cells in the ground state's own method, give the speeds and the Debye temperature. Cahill's model gives the conductivity of a glass, and Slack's formula a rough one for the crystal, with no scattering calculated and the anharmonicity guessed from Poisson's ratio. In our test on 51 measured crystals, with r²SCAN's elastic constants, Slack's was typically off by a factor of 2.6, either way. The ground state's own program gives the stresses. Our own scripts fit the elastic constants to them, and apply the published formulas."}, "values": {"longitudinal_sound_speed_of_a_polycrystal_in_km/s": 2.61, "shear_sound_speed_of_a_polycrystal_in_km/s": 1.51, "Debye_mean_of_the_sound_speeds_in_km/s": 1.68, "highest_sound_speed_in_any_direction_in_km/s": 2.67, "lowest_sound_speed_in_any_direction_in_km/s": 1.46, "acoustic_impedance_of_a_polycrystal_in_MRayl": 11.7, "Debye_temperature_from_the_elastic_constants_in_K": 147, "least_lattice_thermal_conductivity_at_300_K_by_Cahill's_model_in_W/(m_K)": 0.27, "lattice_thermal_conductivity_at_300_K_by_Slack's_formula_in_W/(m_K)": 3.6}, "structure": {"cell": {"a": 4.285}, "sites": [["Cs", "1a", 0, 0, 0], ["Br", "1b", 0.5, 0.5, 0.5]], "relaxed_in": "r²SCAN+D3", "starting_structure": "a measured one from the Crystallography Open Database"}, "notes_on_the_results": {"notes": ["Sound, from the elastic constants by the DFT code's r²SCAN+D3: in a polycrystal 2.61 km/s lengthwise and 1.51 in shear, from a bulk modulus of 16.8 GPa, a shear modulus of 10.3 GPa and a density of 4.49 g/cm³. Its acoustic impedance is 11.7 MRayl.", "The three waves' speeds in km/s are 2.67, 1.46 and 1.46 along a. Over all directions they range from 1.46 to 2.67.", "Debye temperature: 147 K, from a mean speed of 1.68 km/s, which is over the single crystal's directions and weights the slowest waves most.", "Cahill's model gives 0.27 W/(m K) at 300 K for the conductivity that its lattice would have as a glass, which is roughly the least that it could have.", "Slack's formula gives 3.6 W/(m K) at 300 K, for 2 atoms in the primitive cell and a Grüneisen parameter of 1.48, which is only guessed from Poisson's ratio, 0.24. No scattering of phonons was calculated."]}, "run_times": {"this_calculation": ["r²SCAN+D3 relaxation in a fixed cell for the elastic constants, 2 runs (2 atoms, 256 k-points, 1 step): 3 s each on 4 vCPUs (Intel Xeon)."]}}